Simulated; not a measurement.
{"formula": "Li4TaN3", "space_group": "Ibca", "property": "lattice thermal conductivity", "of": {"temperature_K": 300}, "method": {"name": "the phonons' Boltzmann equation with three-phonon, four-phonon and isotope scattering, and wave-like tunnelling between branches, on forces from r²SCAN", "program": "The DFT code, phono3py 4.13 and FourPhonon 1.3, with our own scripts for the force constants", "known_error": "In our test of r²SCAN near 300 K on 44 crystals that are bonded in three dimensions, it lay typically 13% above single crystals' measured values and 50% above polycrystals', and one in ten was off by a factor of 2."}, "notes": ["The conductivity is a mean over directions, for the perfect lattice as it is at 0 K, whether or not that survives to this temperature.", "The force constants were fitted to the forces in 46 randomly displaced supercells, with Born charges found by perturbation theory with r²SCAN.", "The strongest bonds set the cubic forces' share, which says little of a loosely held atom.", "The carriers' medians are weighted by the heat that each mode carries, and that of the free path needn't be the product of the other two. These medians follow whichever modes still carry the heat, so more scattering can raise them.", "Branches are counted from the lowest at each wavevector.", "The phonons' mesh has 210 wavevectors, and a listed mode's share of the heat is that of all its equivalent wavevectors together. The modes nearest Γ also stand for the longer waves that the mesh misses, so their shares, and those of the lowest frequencies, depend on the mesh.", "Tunnelling between branches is in the conductivity, and is left out of the shares of the heat and of the medians.", "Wavevectors q are in the reciprocal axes of the conventional cell.", "The values leave out spin–orbit coupling.", "The remaining notes are on the crystal's structure and ground state.", "The gap in r²SCAN is typically 20 to 30% too narrow, by our tests."], "values": {"conductivity_W_per_m_K": 6.5, "conductivity_by_axis_W_per_m_K": {"a": 6.8, "b": 6.5, "c": 6.2}, "isotopically_pure_conductivity_W_per_m_K": 6.6, "conductivity_in_100_nm_grains_W_per_m_K": 4.2, "conductivity_by_axis_within_one_100_nm_grain_W_per_m_K": {"a": 4.8, "b": 4.0, "c": 3.8}, "frequency_below_which_heat_is_carried_in_100_nm_grains_cm-1": {"50%": 77, "90%": 323}, "percent_of_heat_by_the_lowest_three_branches_in_100_nm_grains": 62, "lattice_thermal_diffusivity_mm2_per_s": 2.3, "isochoric_heat_capacity_MJ_per_m3_K": 2.81, "heat_carriers": {"median_free_path_nm": 52, "median_speed_km_per_s": 3.3, "median_lifetime_ps": 15, "percent_of_heat_capacity_that_carries_half_the_heat": 0.56}, "frequency_below_which_heat_is_carried_cm-1": {"50%": 60, "90%": 251}, "percent_of_heat_by_frequency_cm-1": {"0 to 50": 39, "50 to 100": 41, "100 to 150": 7, "150 to 200": 1, "200 to 250": 1, "250 to 300": 3, "300 to 350": 2, "350 to 400": 1, "over 400": 4}, "percent_of_heat_by_branch": {"1": 22, "2": 30, "3": 24, "4": 5, "5": 2, "6": 2, "7 to 96": 15}, "modes_that_carry_the_most_heat": [{"branch": 2, "at": "q = (0, 1/5, 1/3)", "equivalent_wavevectors": 4, "frequency_cm-1": 40, "speed_km_per_s": 3.6, "lifetime_ps": 68, "percent_of_heat": 5.2}, {"branch": 3, "at": "q = (0, 1/5, 0)", "equivalent_wavevectors": 2, "frequency_cm-1": 43, "speed_km_per_s": 6.0, "lifetime_ps": 47, "percent_of_heat": 4.8}, {"branch": 3, "at": "q = (0, 0, 1/3)", "equivalent_wavevectors": 2, "frequency_cm-1": 46, "speed_km_per_s": 5.6, "lifetime_ps": 39, "percent_of_heat": 4.2}, {"branch": 2, "at": "q = (1/7, 1/5, 0)", "equivalent_wavevectors": 4, "frequency_cm-1": 44, "speed_km_per_s": 3.5, "lifetime_ps": 39, "percent_of_heat": 3.2}, {"branch": 2, "at": "q = (1/7, 0, 1/3)", "equivalent_wavevectors": 4, "frequency_cm-1": 43, "speed_km_per_s": 3.1, "lifetime_ps": 46, "percent_of_heat": 3.1}, {"branch": 1, "at": "q = (1/7, 1/5, 1/3)", "equivalent_wavevectors": 8, "frequency_cm-1": 48, "speed_km_per_s": 3.0, "lifetime_ps": 26, "percent_of_heat": 2.8}, {"branch": 2, "at": "q = (1/7, 1/5, 1/3)", "equivalent_wavevectors": 8, "frequency_cm-1": 52, "speed_km_per_s": 3.4, "lifetime_ps": 21, "percent_of_heat": 2.8}, {"branch": 3, "at": "q = (0, 1/5, 1/3)", "equivalent_wavevectors": 4, "frequency_cm-1": 60, "speed_km_per_s": 5.3, "lifetime_ps": 15, "percent_of_heat": 2.5}], "heat_capacity_weighted_anharmonic_linewidth_percent_of_frequency": 1.8, "cubic_forces_at_classical_thermal_displacements_percent_of_harmonic": 17, "four_phonon_percent_of_heat_carrying_phonons_scattering": 5, "tunnelling_percent_of_conductivity": 9}, "structure": {"cell": {"a": 4.886, "b": 9.678, "c": 14.094}, "sites": [["Li", "8c", 0.093, 0, 0.25], ["Li", "8e", 0, 0.25, 0.2257], ["Li", "16f", 0.0239, 0.0354, 0.0854], ["Ta", "8e", 0, 0.25, 0.419], ["N", "8d", 0.25, 0.3659, 0], ["N", "16f", 0.1819, 0.1246, 0.8364]], "relaxed_in": "r²SCAN", "starting_structure": "a measured one from the Crystallography Open Database"}, "ground_state": {"method": "r²SCAN", "program": "dft", "energy_above_hull_meV_per_atom": 0, "magnetic_order": "none"}, "notes_on_the_results": {"notes": ["The conductivity would be 5% higher without four-phonon scattering, and unchanged in the relaxation-time approximation.", "Our own correction for the longest sound waves, which phono3py's mesh samples poorly, gives 16% of the conductivity.", "The grains' walls are taken to scatter every phonon. The conductivity in grains includes 0.59 W/(m K) of tunnelling, which was calculated again with the walls' scattering added to the modes' widths. The values by axis within one grain include tunnelling.", "Tunnelling isn't calculated again for the mean values without four-phonon scattering and with one isotope of each element, but is held at 0.59 W/(m K).", "By the fitted force constants, the lowest optical mode at Γ is 99 cm⁻¹, moving the atoms mostly along a, with 88% of its kinetic energy on Ta; and the lowest mode of the waves that double the cell, at q = (0, 1/2, 1/2), is 71 cm⁻¹, moving the atoms mostly along a, with 79% of its kinetic energy on Ta and 14% on N. A mode can be low because its atoms are heavy, so these shares needn't show which atom is held most loosely.", "A separate calculation of its harmonic spectrum, by frozen waves, found no imaginary mode at its own wavevectors."]}, "run_times": {"this_property": ["Drawing of randomly displaced supercells: 3 s on 4 vCPUs (AMD EPYC).", "r²SCAN single point, 50 runs: from 5 s (96 atoms, 4 k-points) to 36 s (128 atoms, 2×2×2 k-mesh) on 16 vCPUs, summing to 13 min.", "r²SCAN DFPT permittivity and Born charges with their ground state (32 atoms, 45 k-points, further k-points of its own for the field's response): 16 s on 16 vCPUs (AMD EPYC).", "phono3py and FourPhonon, phonon Boltzmann transport with three-phonon scattering and randomly sampled four-phonon processes, after a fit of force constants to given forces (32 atoms, 210 three-phonon q-points): 7.3 min on 16 vCPUs (AMD EPYC).", "Together these used 5.5 vCPU-hours."]}}